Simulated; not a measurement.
{"material": "TiC on Si(001)", "family": "metallic compounds on silicon and germanium", "design": {"semiconductor": "Si", "face": "(001)", "contact": "TiC"}, "name": "TiC on Si(001)", "semiconductor": "Si", "semiconductor_face": "(001)", "contact": "TiC", "contact_structure": "rock salt", "contact_space_group": "Fm-3m", "spin": "none, so any magnetic order is left out", "terminating_element": null, "segregated_element": null, "method": "Periodic cells of alternating semiconductor and contact, each with two interfaces and its own orientation of the contact, which takes the strain. The learned potential PET-MAD chose each cell's endings and arrangement. Our DFT code then relaxed all but the semiconductor's middle in r²SCAN (PAW, 480 eV). A barrier joins r²SCAN's Fermi level to the bulk's HSE06 band edges through the electrostatic potential in that middle, with spin–orbit coupling in the valence edge. It and the interface energy are means of the cell's two interfaces. The interface energy is against the bulk semiconductor and the strained contact, whose strain energy is the learned potential's, at the chemical potentials given, and against the pure element for any added atoms. A relaxation has settled once its forces are under 0.12 eV/Å and the next step promises under 0.03 eV, or once they are under 0.35 eV/Å and two steps have gained under 0.03 eV.", "check_against_measurements": {"summary": "This method failed its comparison with measurements on such contacts. Against published barriers of 12 compound contacts on Si and Ge, half of them sputtered nitrides and most with one reading, it was 0.30 eV off (root mean square). The difference between two contacts was 0.36 eV off, which is worse than the 0.26 eV of predicting none, and had the right sign in only 7 of 18 pairs that differ by 0.2 eV or more. Three of the nitrides, including the worst miss, had an amorphous layer at the interface, which the calculation lacks, but it fails without them too. SiGe and interface energies are unchecked. So these values are this method's, and aren't known to be a real contact's.", "properties": {}}, "notes": ["with one cell, the barrier is that of the arrangement found, and another search could give a different one", "every interface is clean and at 0 K; the search lets the outer 3 to 4 Å of each crystal mix, which for a reactive metal can take up most or all of the contact, as that may be only 11 Å thick", "the search is short and can miss the lowest arrangement, and the barriers have no image lowering or band bending", "the k-mesh is shifted to leave out the zone's centre, so states at a band's very edge aren't sampled; a negative barrier means that the Fermi level lies in the band, and its size is rough", "VASP supplied the band edges' small steps from the k-mesh to the true extrema, and the spin–orbit shift"], "electron_barrier_eV": 0.24, "hole_barrier_eV": 0.88, "hse06_band_gap_eV": 1.12, "interface_energy_J_per_m2": 1.01, "values_are": "means over the cells", "cells_without_a_result": 0, "barrier_standard_error_eV": 0.14, "barrier_standard_error_is": "from the 0.14 eV by which such a contact's cells usually scatter", "chemical_potentials_against_the_elements_eV": {"Si": 0.0, "Ti": -1.04, "C": -1.04}, "cells": [{"contact_face": "(111)", "contact_strains_percent": [2.6, -1.2], "area_angstrom2": 74.0, "formula": "C45Si77Ti56", "electron_barrier_eV": 0.24, "hole_barrier_eV": 0.88, "interface_energy_J_per_m2": 1.01, "depth_of_the_deepest_atom_whose_bonding_differs_from_the_bulks_angstrom": 5.5, "k_mesh": [6, 2, 1], "largest_force_eV_per_angstrom": 0.09, "relaxation_settled": true, "thickest_mixed_layer_angstrom": 1.0, "contact_atoms": 101, "contact_atoms_over_3.6_angstrom_from_the_semiconductors": 65, "structure_from_the_learned_potential": {"lattice_angstrom": [[3.846, 3.846, 0.0], [-11.539, 7.693, 0.0], [-0.191, -2.646, 35.42]], "species": ["Ti", "Ti", "Ti", "Ti", "Ti", "Ti", "Ti", "Ti", "Ti", "C", "C", "C", "C", "C", "C", "C", "C", "C", "Ti", "Ti", "Ti", "Ti", "Ti", "Ti", "Ti", "Ti", "Ti", "Si", "Si", "Si", "Si", "Si", "Ti", "Si", "Si", "Si", "Si", "Si", "Si", "Si", "Si", "Si", "Si", "Si", "Si", "Si", "Si", "Si", "Si", "Si", "Si", "Si", "Si", "Si", "Si", "Si", "Si", "Si", "Si", "Si", "Si", "Si", "Si", "Si", "Si", "Si", "Si", "Si", "Si", "Si", "Si", "Si", "Si", "Si", "Si", "Si", "Si", "Si", "Si", "Si", "Si", "Si", "Si", "Si", "Si", "Si", "Si", "Si", "Si", "Si", "Si", "Si", "Si", "Si", "Si", "Si", "Si", "Si", "Ti", "Si", "Si", "Si", "Si", "Si", "Si", "Si", "Ti", "Ti", "Ti", "Ti", "Ti", "Ti", "Ti", "Ti", "Ti", "C", "C", "C", "C", "C", "C", "C", "C", "C", "Ti", "Ti", "Ti", "Ti", "Ti", "Ti", "Ti", "Ti", "Ti", "C", "C", "C", "C", "C", "C", "C", "C", "C", "Ti", "Ti", "Ti", "Ti", "Ti", "Ti", "Ti", "Ti", "Ti", "C", "C", "C", "C", "C", "C", "C", "C", "C", "Ti", "Ti", "Ti", "Ti", "Ti", "Ti", "Ti", "Ti", "Ti", "C", "C", "C", "C", "C", "C", "C", "C", "C"], "cartesian_positions_angstrom": [[1.945, 3.276, -14.528], [-1.057, 2.433, -14.53], [-8.314, 5.861, -14.508], [-0.203, 5.442, -14.515], [-5.331, 6.691, -14.508], [-2.323, 7.545, -14.499], [-10.452, 7.979, -14.496], [-7.464, 8.848, -14.484], [-3.184, 4.57, -14.489], [0.64, 1.978, -13.243], [-3.608, 6.234, -13.215], [1.533, 5.017, -13.178], [-6.592, 5.43, -13.163], [-7.892, 10.542, -13.141], [-5.779, 8.414, -13.133], [-1.512, 4.148, -13.138], [-4.473, 3.275, -13.124], [-8.759, 7.569, -13.086], [0.225, 3.727, -12.217], [-4.024, 7.96, -12.199], [-0.611, 0.749, -12.132], [-4.872, 5.011, -12.076], [-9.22, 9.313, -12.053], [-7.063, 7.128, -12.054], [-2.79, 2.846, -12.057], [-6.174, 10.083, -12.036], [-1.914, 5.842, -11.969], [0.031, 5.188, -10.156], [-3.916, 6.506, -10.125], [-7.617, 9.127, -10.1], [0.143, 2.334, -10.12], [-7.859, 5.478, -10.065], [-3.836, 3.913, -9.322], [-5.848, 5.811, -8.921], [-1.836, 1.933, -8.965], [-1.924, 5.814, -8.945], [-9.533, 9.587, -8.818], [-5.842, 9.603, -8.702], [1.988, 3.879, -7.527], [-5.742, 3.875, -7.496], [-1.928, 3.862, -7.517], [-5.801, 7.648, -7.433], [-9.654, 7.708, -7.424], [3.831, 3.858, -6.086], [-3.845, 7.687, -6.136], [-7.717, 7.683, -6.094], [0.034, 3.853, -6.172], [-3.831, 3.85, -6.118], [0.0, 1.923, -4.76], [-7.693, 5.77, -4.76], [-7.693, 9.616, -4.76], [0.0, 5.77, -4.76], [-3.846, 5.77, -4.76], [-5.77, 9.616, -3.4], [-1.923, 5.77, -3.4], [-5.77, 5.77, -3.4], [1.923, 1.923, -3.4], [-1.923, 1.923, -3.4], [-9.616, 7.693, -2.04], [-1.923, 7.693, -2.04], [-5.77, 7.693, -2.04], [1.923, 3.846, -2.04], [-1.923, 3.846, -2.04], [-3.846, 7.693, -0.68], [0.0, 3.846, -0.68], [-3.846, 3.846, -0.68], [-7.693, 7.693, -0.68], [3.846, 3.846, -0.68], [-7.693, 5.77, 0.68], [0.0, 5.77, 0.68], [-3.846, 5.77, 0.68], [-7.693, 9.616, 0.68], [0.0, 1.923, 0.68], [-1.923, 5.77, 2.04], [1.923, 1.923, 2.04], [-1.923, 1.923, 2.04], [-5.77, 5.77, 2.04], [-5.77, 9.616, 2.04], [-1.923, 7.693, 3.4], [1.923, 3.846, 3.4], [-1.923, 3.846, 3.4], [-5.77, 7.693, 3.4], [-9.616, 7.693, 3.4], [0.0, 3.846, 4.76], [-7.693, 7.693, 4.76], [3.846, 3.846, 4.76], [-3.846, 3.846, 4.76], [-3.846, 7.693, 4.76], [0.017, 5.763, 6.194], [-7.718, 9.604, 6.028], [-0.021, 1.934, 6.136], [-3.885, 5.815, 6.141], [-7.656, 5.752, 6.108], [-5.846, 9.731, 7.389], [1.954, 1.916, 7.412], [-1.973, 5.842, 7.523], [-1.858, 1.921, 7.668], [-5.753, 5.874, 7.693], [-3.935, 7.909, 8.145], [-9.867, 7.793, 8.859], [-2.335, 4.007, 8.935], [2.345, 3.704, 8.874], [-6.324, 8.034, 9.002], [-5.328, 3.843, 8.988], [-0.132, 3.156, 9.132], [-7.937, 6.296, 9.168], [-5.985, 5.756, 10.963], [1.304, 2.359, 11.047], [-2.925, 6.634, 11.019], [-1.661, 1.526, 10.996], [-8.095, 7.879, 11.059], [-7.269, 10.871, 11.032], [-3.812, 3.642, 11.082], [-0.861, 4.456, 11.138], [-5.086, 8.75, 11.125], [-4.239, 5.354, 12.072], [0.012, 1.05, 12.081], [-3.356, 8.314, 12.118], [0.896, 4.06, 12.141], [-1.262, 6.212, 12.137], [-8.518, 9.612, 12.12], [-6.379, 7.44, 12.159], [-9.394, 6.615, 12.151], [-2.099, 3.184, 12.172], [-4.677, 7.027, 13.463], [-5.531, 4.058, 13.467], [-9.811, 8.314, 13.461], [2.584, 3.62, 13.461], [0.465, 5.761, 13.473], [-7.655, 6.187, 13.476], [-0.402, 2.756, 13.49], [-2.543, 4.91, 13.49], [-6.816, 9.17, 13.476], [-3.816, 3.629, 14.683], [-0.826, 4.478, 14.685], [-5.948, 5.761, 14.681], [-2.957, 6.62, 14.68], [-8.094, 7.894, 14.679], [-5.096, 8.746, 14.683], [1.315, 2.339, 14.678], [-7.236, 10.887, 14.678], [-1.676, 1.485, 14.682], [-3.389, 8.324, 15.948], [-4.243, 5.335, 15.95], [-9.371, 6.611, 15.946], [-6.378, 7.47, 15.951], [0.032, 1.056, 15.944], [-8.518, 9.605, 15.943], [-2.106, 3.199, 15.953], [0.885, 4.051, 15.947], [-1.249, 6.191, 15.949], [-5.523, 4.053, 17.199], [-2.533, 4.908, 17.198], [-7.659, 6.186, 17.197], [-4.668, 7.043, 17.198], [-9.796, 8.322, 17.191], [-6.804, 9.178, 17.195], [-0.394, 2.769, 17.193], [2.598, 3.623, 17.191], [0.46, 5.763, 17.196], [-5.093, 8.756, 18.445], [-5.947, 5.762, 18.447], [-7.23, 10.891, 18.433], [-8.082, 7.899, 18.439], [-1.673, 1.491, 18.437], [1.317, 2.342, 18.432], [-3.813, 3.63, 18.442], [-0.819, 4.486, 18.44], [-2.958, 6.616, 18.443], [-3.39, 8.327, 19.718], [-4.238, 5.341, 19.716], [-9.364, 6.611, 19.708], [-6.376, 7.465, 19.718], [0.036, 1.068, 19.701], [-8.51, 9.607, 19.697], [-2.1, 3.196, 19.708], [0.884, 4.051, 19.701], [-1.248, 6.188, 19.707]]}, "structure_relaxed_in_r2scan": {"lattice_angstrom": [[3.846, 3.846, 0.0], [-11.539, 7.693, 0.0], [-0.166, -2.659, 35.296]], "species": ["Ti", "Ti", "Ti", "Ti", "Ti", "Ti", "Ti", "Ti", "Ti", "C", "C", "C", "C", "C", "C", "C", "C", "C", "Ti", "Ti", "Ti", "Ti", "Ti", "Ti", "Ti", "Ti", "Ti", "Si", "Si", "Si", "Si", "Si", "Ti", "Si", "Si", "Si", "Si", "Si", "Si", "Si", "Si", "Si", "Si", "Si", "Si", "Si", "Si", "Si", "Si", "Si", "Si", "Si", "Si", "Si", "Si", "Si", "Si", "Si", "Si", "Si", "Si", "Si", "Si", "Si", "Si", "Si", "Si", "Si", "Si", "Si", "Si", "Si", "Si", "Si", "Si", "Si", "Si", "Si", "Si", "Si", "Si", "Si", "Si", "Si", "Si", "Si", "Si", "Si", "Si", "Si", "Si", "Si", "Si", "Si", "Si", "Si", "Si", "Si", "Ti", "Si", "Si", "Si", "Si", "Si", "Si", "Si", "Ti", "Ti", "Ti", "Ti", "Ti", "Ti", "Ti", "Ti", "Ti", "C", "C", "C", "C", "C", "C", "C", "C", "C", "Ti", "Ti", "Ti", "Ti", "Ti", "Ti", "Ti", "Ti", "Ti", "C", "C", "C", "C", "C", "C", "C", "C", "C", "Ti", "Ti", "Ti", "Ti", "Ti", "Ti", "Ti", "Ti", "Ti", "C", "C", "C", "C", "C", "C", "C", "C", "C", "Ti", "Ti", "Ti", "Ti", "Ti", "Ti", "Ti", "Ti", "Ti", "C", "C", "C", "C", "C", "C", "C", "C", "C"], "cartesian_positions_angstrom": [[1.892, 3.306, -14.512], [-1.11, 2.454, -14.512], [-8.37, 5.87, -14.489], [-0.253, 5.464, -14.498], [-5.376, 6.704, -14.492], [-2.375, 7.56, -14.474], [-10.507, 8.006, -14.487], [-7.52, 8.862, -14.474], [-3.235, 4.59, -14.468], [0.585, 1.995, -13.214], [-3.664, 6.254, -13.177], [1.475, 5.03, -13.16], [-6.649, 5.436, -13.121], [-7.954, 10.567, -13.11], [-5.817, 8.441, -13.1], [-1.546, 4.177, -13.106], [-4.524, 3.293, -13.089], [-8.806, 7.592, -13.06], [0.184, 3.74, -12.189], [-4.089, 7.974, -12.15], [-0.67, 0.768, -12.1], [-4.917, 5.024, -12.038], [-9.279, 9.337, -12.044], [-7.103, 7.14, -12.039], [-2.818, 2.868, -12.034], [-6.239, 10.115, -12.026], [-1.957, 5.864, -11.94], [0.009, 5.198, -10.149], [-3.911, 6.54, -10.116], [-7.64, 9.07, -10.085], [0.182, 2.333, -10.106], [-7.875, 5.58, -10.052], [-3.831, 3.929, -9.32], [-5.84, 5.804, -8.913], [-1.827, 1.913, -8.985], [-1.929, 5.826, -8.933], [-9.518, 9.582, -8.794], [-5.872, 9.626, -8.703], [1.989, 3.876, -7.523], [-5.764, 3.887, -7.472], [-1.907, 3.852, -7.516], [-5.803, 7.661, -7.447], [-9.667, 7.716, -7.405], [3.821, 3.861, -6.075], [-3.857, 7.685, -6.127], [-7.716, 7.682, -6.096], [0.04, 3.846, -6.167], [-3.827, 3.853, -6.129], [0.0, 1.923, -4.76], [-7.693, 5.77, -4.76], [-7.693, 9.616, -4.76], [0.0, 5.77, -4.76], [-3.846, 5.77, -4.76], [-5.77, 9.616, -3.4], [-1.923, 5.77, -3.4], [-5.77, 5.77, -3.4], [1.923, 1.923, -3.4], [-1.923, 1.923, -3.4], [-9.616, 7.693, -2.04], [-1.923, 7.693, -2.04], [-5.77, 7.693, -2.04], [1.923, 3.846, -2.04], [-1.923, 3.846, -2.04], [-3.846, 7.693, -0.68], [0.0, 3.846, -0.68], [-3.846, 3.846, -0.68], [-7.693, 7.693, -0.68], [3.846, 3.846, -0.68], [-7.693, 5.77, 0.68], [0.0, 5.77, 0.68], [-3.846, 5.77, 0.68], [-7.693, 9.616, 0.68], [0.0, 1.923, 0.68], [-1.923, 5.77, 2.04], [1.923, 1.923, 2.04], [-1.923, 1.923, 2.04], [-5.77, 5.77, 2.04], [-5.77, 9.616, 2.04], [-1.923, 7.693, 3.4], [1.923, 3.846, 3.4], [-1.923, 3.846, 3.4], [-5.77, 7.693, 3.4], [-9.616, 7.693, 3.4], [0.0, 3.846, 4.76], [-7.693, 7.693, 4.76], [3.846, 3.846, 4.76], [-3.846, 3.846, 4.76], [-3.846, 7.693, 4.76], [0.0, 5.764, 6.216], [-7.737, 9.601, 6.045], [-0.036, 1.93, 6.128], [-3.916, 5.81, 6.128], [-7.661, 5.76, 6.088], [-5.829, 9.747, 7.355], [1.925, 1.934, 7.433], [-2.01, 5.878, 7.52], [-1.85, 1.923, 7.684], [-5.789, 5.887, 7.727], [-3.991, 7.909, 8.204], [-9.92, 7.793, 8.854], [-2.404, 4.104, 8.99], [2.394, 3.703, 8.903], [-6.36, 8.061, 9.033], [-5.309, 3.849, 8.997], [-0.214, 3.155, 9.1], [-7.982, 6.292, 9.19], [-5.993, 5.775, 10.961], [1.29, 2.374, 11.014], [-2.943, 6.648, 11.006], [-1.679, 1.543, 11.007], [-8.118, 7.895, 11.039], [-7.274, 10.893, 11.021], [-3.835, 3.649, 11.085], [-0.866, 4.494, 11.119], [-5.095, 8.752, 11.129], [-4.257, 5.364, 12.066], [-0.002, 1.07, 12.068], [-3.37, 8.334, 12.114], [0.883, 4.078, 12.106], [-1.283, 6.224, 12.132], [-8.534, 9.632, 12.083], [-6.397, 7.456, 12.142], [-9.401, 6.63, 12.144], [-2.106, 3.21, 12.15], [-4.693, 7.045, 13.466], [-5.549, 4.068, 13.469], [-9.821, 8.332, 13.457], [2.573, 3.636, 13.452], [0.446, 5.779, 13.478], [-7.67, 6.205, 13.473], [-0.41, 2.78, 13.477], [-2.558, 4.93, 13.484], [-6.83, 9.189, 13.47], [-3.832, 3.642, 14.647], [-0.84, 4.495, 14.646], [-5.963, 5.776, 14.644], [-2.979, 6.632, 14.647], [-8.112, 7.912, 14.642], [-5.115, 8.763, 14.645], [1.301, 2.358, 14.633], [-7.253, 10.904, 14.636], [-1.691, 1.502, 14.638], [-3.41, 8.337, 15.916], [-4.263, 5.348, 15.916], [-9.389, 6.626, 15.909], [-6.398, 7.483, 15.918], [0.014, 1.071, 15.907], [-8.535, 9.62, 15.906], [-2.121, 3.213, 15.917], [0.869, 4.066, 15.912], [-1.27, 6.205, 15.917], [-5.545, 4.065, 17.144], [-2.553, 4.919, 17.143], [-7.678, 6.199, 17.142], [-4.69, 7.056, 17.144], [-9.817, 8.338, 17.132], [-6.824, 9.192, 17.139], [-0.414, 2.784, 17.133], [2.578, 3.638, 17.132], [0.44, 5.775, 17.14], [-5.117, 8.765, 18.367], [-5.971, 5.77, 18.37], [-7.253, 10.902, 18.354], [-8.108, 7.91, 18.363], [-1.696, 1.504, 18.362], [1.296, 2.356, 18.356], [-3.834, 3.637, 18.366], [-0.842, 4.498, 18.365], [-2.98, 6.623, 18.37], [-3.413, 8.335, 19.652], [-4.264, 5.347, 19.642], [-9.388, 6.622, 19.635], [-6.399, 7.478, 19.648], [0.01, 1.079, 19.623], [-8.534, 9.618, 19.617], [-2.125, 3.207, 19.64], [0.861, 4.063, 19.628], [-1.273, 6.198, 19.637]]}}], "notes_on_the_results": {"notes": ["the chemical potentials given are in the middle of the range that the two crystals allow; the search could add or remove atoms at those, as if from a reservoir, and the interface energy includes what that gained; had the two crystals been their only source, with pure elements left over, the same cells would give about 2.2 J/m², or less if those elements reacted in turn"]}, "run_times": ["structure search with the learned potential PET-MAD, 6 runs (103 to 228 atoms): 607 to 1,024 s each on 16 vCPUs (AMD EPYC, Intel Xeon).", "r²SCAN relaxation in our DFT code (178 atoms): 690 s on 16 vCPUs (Intel Xeon).", "r²SCAN single point in our DFT code (178 atoms): 422 s on 16 vCPUs (AMD EPYC)."]}